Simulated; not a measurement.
{"material": "Hf0.5Zr0.5O2 with Ca on 6.25% of the cation sites and compensating vacancies on 3.12% of the O sites, as a (111) film at -2% biaxial strain", "series": ["Hf0.5Zr0.5O2 with n Ca on cation sites and n anion vacancies, in a cell of 32 formula units, as a (111) film at -2% strain: the number n changes", "Hf0.5Zr0.5O2 with 2 X on cation sites and 2 anion vacancies, in a cell of 32 formula units, as a (111) film at -2% strain: the element X changes", "Hf0.5Zr0.5O2 with 2 Ca on cation sites and 2 anion vacancies, in a cell of 32 formula units, as a (111) film: the strain changes", "Fluorite oxides with 2 Ca on cation sites and 2 anion vacancies, in a cell of 32 formula units, as a (111) film at -2% strain: the host changes"], "method": "Plane-wave PAW DFT in our DFT code, with static nuclei, in a neutral periodic cell of 32 formula units, Hf15Zr15Ca2O62. Structures were searched with the learned potential PET-MAD, which also proposed the steps, and relaxed on r²SCAN+rVV10's forces at the k-point (¼, ¼, ¼). Values in r²SCAN, PBEsol and LDA are each relaxed again in that functional, on its own lattice, and HSE06's are single points on the r²SCAN+rVV10 structures. Energies, gaps and charges are taken on four k-points that include Γ, after a search for lower electronic states, which also tries spin in the main method, and in the others if the gap is narrow. A gap is between the last filled and the first empty level there, a defect's included. The smooth cutoff is centred at 570 eV, or 510 eV in HSE06. The film is a bulk cell with no surfaces, whose plane is held at this strain from the same composition's stress-free polar phase (positive is tensile). It can stretch and shear out of that plane. The polar phase's long axis is a, its polar and spacer layers alternate along b, and its polar axis is c. Space groups are those of the pure oxides. The starting state was tested for a plateau by relaxing its atoms further, towards 0.001 eV/Å, and then its cell if they moved, and any fall of over 0.5 meV per formula unit was kept. The reversed states and any minimum on a route weren't tested so. The cations are in one fixed quasi-random arrangement. Coordinations are Hoppe's effective ones, with their weighted bond lengths. The dopants' and vacancies' sites aren't searched again in the reversed state, so it can differ in energy. Uniform reversal is a climbing elastic band on which the rows of anions along c are held in step, as is the ions' net shift along a and b. The atoms are otherwise free. A barrier is its top over the starting state. That top wasn't tested for a second unstable direction, so a lower way may lie beside it. The polarisation is half the charge that a reversal moves along c, by Berry phases. Those phases, and the images' and the reversed state's energies, are at (¼, ¼, ¼). The steepest slope is the field along c at which the band's own path would run downhill throughout. Nothing is relaxed in a field, so it only estimates the intrinsic coercive field. Real films switch by nuclei and moving walls, at lower fields. The free path holds no atoms, and its barrier depends on the cell's size. It was searched with PET-MAD, on which its way between the saddles rests. The other methods have only the saddle that is highest in the main one.", "known_errors": ["The checks against measurements give mean differences, for r²SCAN+rVV10 unless another method is named. Our marks were set beforehand. A value's is in brackets, and changes between compositions or stresses have to be within 50% of their size, with 80% going the right way.", "The polarisation by the tetragonal route, against spontaneous ones inferred from Y-doped HfO2 films: 12% off on 3 values (mark 20%). This met our marks.", "That polarisation, against √3 times the remanent one of (111) HfO2 films with Ce, Y or Zr: 2.1 times as large on 5 values (mark 20%); the changes are 46% off; 2 of 2 go the right way. This missed our marks. A remanent value counts only the part of a film that is polar and switches.", "The steepest slope of a uniform reversal's energy against its polarisation, on the route where it's least, against the coercive fields along c of (111) HfO2 films with Ce, Y or Zr: 7.7 times as large on 5 values (mark 50%). This missed our marks. Films switch by nuclei and moving walls.", "Barriers have no measured values. Other dopants weren't checked, nor the effects of vacancies or strain.", "VASP's r²SCAN+rVV10 differs by 4% on 22 barriers (of 74 meV per formula unit on average).", "In undoped crystals, on 24 barriers (of 106 meV per formula unit on average), the differences from the RPA are 5% for r²SCAN+rVV10, 7% for r²SCAN, 5% for PBEsol, 9% for LDA and 12% for HSE06.", "The free path is searched twice, the second time harder, and the lower sound one is kept. ", "Our DFT code warns that the Berry phases' mesh is coarse, but 2×2×4 k-points changed 15 polarisations by 0.3% at most.", "Another quasi-random arrangement of the dopants changed 48 uniform barriers by 11% on average, and 37 meV per formula unit at most."], "doubts": ["Some of these results are doubtful; see the notes after them."], "starting_state": {"r²SCAN+rVV10": {"a_b_c_A": [5.211, 5.012, 5.078], "angles_deg": [88.4, 88.5, 88.6], "volume_per_cation_site_A3": 33.12, "by_element": {"Ca": {"coordination": 6.0, "bond_A": 2.292, "bader_charge_e": 1.58}, "Hf": {"coordination": 6.6, "bond_A": 2.111, "bader_charge_e": 2.72}, "Zr": {"coordination": 6.5, "bond_A": 2.126, "bader_charge_e": 2.68}, "O": {"coordination": 3.4, "bond_A": 2.122, "bader_charge_e": -1.36}}, "mean_anion_shifts_from_fluorite_A": {"tetragonal_along_a": 0.329, "polar_along_c": 0.271, "antipolar_along_c": 0.268}, "mean_stress_in_the_plane_GPa": -7.6}, "gap_eV": {"r²SCAN+rVV10": 3.98, "HSE06": 5.13}}, "uniform_reversal": {"by the tetragonal structure": {"motion": "The threefold oxygens go back through their fluorite sites, and the same layers end polar.", "no_band_to_a_reversed_state": "In r²SCAN+rVV10 the reversed state relaxed to a structure nearer to the tetragonal phase. It ended 0.25 Å rms from the pure tetragonal phase, with 0 atoms over 0.7 Å from its sites, and 13% of the way to the polar phase.", "r²SCAN+rVV10": {"tetragonal_minimum": "a distorted one, in which only 44% of the Hf and Zr that could have eight bonds keep them", "anions'_mean_travel_against_the_cations_A": 0.239, "effective_charge_of_an_anion_over_that_travel_e": -1.95, "images": {"charge_switched_uC_per_cm2": [0.0, 6.5, 13.9, 22.6, 29.2, 36.8, 43.8], "energy_meV_per_formula_unit": [0.0, 4.6, 13.5, 19.2, 16.2, 8.0, 4.0], "largest_force_left_eV_per_A": 0.03}}, "top": {"r²SCAN+rVV10": {"a_b_c_A": [5.212, 5.053, 5.088], "angles_deg": [87.8, 88.4, 88.1], "volume_per_cation_site_A3": 33.44, "by_element": {"Ca": {"coordination": 6.5, "bond_A": 2.309, "bader_charge_e": 1.58}, "Hf": {"coordination": 6.4, "bond_A": 2.11, "bader_charge_e": 2.72}, "Zr": {"coordination": 6.4, "bond_A": 2.131, "bader_charge_e": 2.68}, "O": {"coordination": 3.3, "bond_A": 2.126, "bader_charge_e": -1.36}}, "mean_anion_shifts_from_fluorite_A": {"tetragonal_along_a": 0.287, "polar_along_c": 0.143, "antipolar_along_c": 0.127}, "mean_stress_in_the_plane_GPa": -5.0}, "gap_eV": {"r²SCAN+rVV10": 4.12, "HSE06": 5.26}}}, "with the layers changing roles": {"motion": "The spacer layers turn polar as the polar ones turn into spacers. Halfway is the Pbcn structure, or the tetragonal one where the antipolar shift vanishes.", "barrier_meV_per_formula_unit": {"r²SCAN+rVV10": 61.7, "r²SCAN": 58.6, "PBEsol": 59.4, "LDA": 62.6, "HSE06": 57.1}, "polarisation_uC_per_cm2": {"r²SCAN+rVV10": 49.3, "r²SCAN": 46.9, "PBEsol": 49.2, "LDA": 51.3}, "steepest_slope_as_a_field_there_and_back_MV_per_cm": {"r²SCAN+rVV10": [9.4, 4.0], "r²SCAN": [8.5, 3.3], "PBEsol": [9.1, 3.3], "LDA": [11.3, 3.3]}, "reversed_state's_energy_meV_per_formula_unit": {"r²SCAN+rVV10": 52.9, "r²SCAN": 51.9, "PBEsol": 53.1, "LDA": 56.6}, "antipolar_shift_near_halfway_A": {"r²SCAN+rVV10": 0.03, "r²SCAN": 0.04, "PBEsol": 0.03, "LDA": 0.03}, "r²SCAN+rVV10": {"polarisation_normal_to_the_film_uC_per_cm2": 29.3, "anions'_mean_travel_against_the_cations_A": 0.532, "effective_charge_of_an_anion_over_that_travel_e": -1.98, "images": {"charge_switched_uC_per_cm2": [0.0, 5.7, 14.8, 23.7, 31.1, 37.9, 42.0, 44.8, 56.4, 68.9, 82.4, 89.9, 98.7], "energy_meV_per_formula_unit": [0.0, 2.9, 7.7, 11.8, 13.0, 12.1, 13.3, 15.2, 28.9, 51.5, 61.8, 58.5, 52.9], "largest_force_left_eV_per_A": 0.06}}, "top": {"r²SCAN+rVV10": {"a_b_c_A": [5.218, 5.042, 5.071], "angles_deg": [88.1, 88.5, 88.2], "volume_per_cation_site_A3": 33.31, "by_element": {"Ca": {"coordination": 6.2, "bond_A": 2.291, "bader_charge_e": 1.57}, "Hf": {"coordination": 6.3, "bond_A": 2.101, "bader_charge_e": 2.71}, "Zr": {"coordination": 6.4, "bond_A": 2.123, "bader_charge_e": 2.68}, "O": {"coordination": 3.3, "bond_A": 2.12, "bader_charge_e": -1.36}}, "mean_anion_shifts_from_fluorite_A": {"tetragonal_along_a": 0.302, "polar_along_c": -0.168, "antipolar_along_c": 0.19}, "mean_stress_in_the_plane_GPa": -7.7}, "gap_eV": {"r²SCAN+rVV10": 4.05, "HSE06": 5.18}}}, "across the cation planes": {"motion": "The threefold oxygens go on through a plane of cations, by the Pbcm structure. That moves charge the opposite way to the other two routes.", "barrier_meV_per_formula_unit": {"r²SCAN+rVV10": 127.7, "r²SCAN": 137.5, "PBEsol": 129.3, "LDA": 129.3, "HSE06": 150.8}, "polarisation_uC_per_cm2": {"r²SCAN+rVV10": 63.2, "r²SCAN": 64.5, "PBEsol": 63.6, "LDA": 64.3}, "steepest_slope_as_a_field_there_and_back_MV_per_cm": {"r²SCAN+rVV10": [16.0, 17.9], "r²SCAN": [16.8, 19.0], "PBEsol": [16.3, 18.3], "LDA": [16.6, 18.7]}, "reversed_state's_energy_meV_per_formula_unit": {"r²SCAN+rVV10": 2.4, "r²SCAN": 2.9, "PBEsol": 2.8, "LDA": 2.5}, "r²SCAN+rVV10": {"polarisation_normal_to_the_film_uC_per_cm2": 37.6, "anions'_mean_travel_against_the_cations_A": 0.679, "effective_charge_of_an_anion_over_that_travel_e": -1.99, "images": {"charge_switched_uC_per_cm2": [0.0, 6.9, 16.8, 29.7, 46.3, 64.7, 82.5, 98.0, 110.2, 119.6, 126.4], "energy_meV_per_formula_unit": [0.0, 6.0, 34.0, 73.9, 112.2, 127.9, 113.7, 77.3, 33.7, 8.3, 2.4], "largest_force_left_eV_per_A": 0.05}}, "top": {"r²SCAN+rVV10": {"a_b_c_A": [5.248, 4.965, 5.027], "angles_deg": [89.5, 88.6, 88.7], "volume_per_cation_site_A3": 32.73, "by_element": {"Ca": {"coordination": 5.4, "bond_A": 2.296, "bader_charge_e": 1.58}, "Hf": {"coordination": 6.1, "bond_A": 2.102, "bader_charge_e": 2.71}, "Zr": {"coordination": 6.0, "bond_A": 2.112, "bader_charge_e": 2.66}, "O": {"coordination": 3.1, "bond_A": 2.103, "bader_charge_e": -1.35}}, "mean_anion_shifts_from_fluorite_A": {"tetragonal_along_a": 0.341, "polar_along_c": 0.611, "antipolar_along_c": 0.612}, "mean_stress_in_the_plane_GPa": -5.4}, "gap_eV": {"r²SCAN+rVV10": 3.94, "HSE06": 5.01}}}}, "easiest_uniform_route": {"r²SCAN+rVV10": "with the layers changing roles", "r²SCAN": "with the layers changing roles", "PBEsol": "with the layers changing roles", "LDA": "with the layers changing roles", "HSE06": "with the layers changing roles"}, "lowest_free_path_found": {"search": "PET-MAD relaxed 8 paths, towards 2 reversed states. The one that was kept, by its r²SCAN+rVV10 top, began as the route across the cation planes, taken by single rows of oxygen. It has 11 high summits in PET-MAD, of which r²SCAN+rVV10 refined 2.", "barrier_meV_per_formula_unit": {"r²SCAN+rVV10": 26.8, "r²SCAN": 21.5, "PBEsol": 19.9, "LDA": 27.4, "HSE06": 17.5}, "PET-MAD": {"deepest_well_on_the_way_under_both_polar_states_meV_per_formula_unit": 12}, "r²SCAN+rVV10": {"barrier_eV_per_cell": 0.86, "barrier_over_the_lowest_uniform_one": 0.43, "rows_of_oxygen_at_the_top": {"under a fifth of the way": 1, "on their way": 4, "over four fifths of the way": 3}}, "top": {"r²SCAN+rVV10": {"a_b_c_A": [5.165, 5.06, 5.174], "angles_deg": [86.8, 88.0, 88.6], "volume_per_cation_site_A3": 33.73, "by_element": {"Ca": {"coordination": 5.7, "bond_A": 2.282, "bader_charge_e": 1.58}, "Hf": {"coordination": 6.5, "bond_A": 2.112, "bader_charge_e": 2.71}, "Zr": {"coordination": 6.5, "bond_A": 2.126, "bader_charge_e": 2.67}, "O": {"coordination": 3.3, "bond_A": 2.123, "bader_charge_e": -1.35}}, "mean_anion_shifts_from_fluorite_A": {"tetragonal_along_a": 0.268, "polar_along_c": 0.687, "antipolar_along_c": 0.692}, "mean_stress_in_the_plane_GPa": -5.2}, "gap_eV": {"r²SCAN+rVV10": 4.34, "HSE06": 5.46}}}, "changes": {"from": "Hf0.5Zr0.5O2 with Ca on 6.25% of the cation sites and compensating vacancies on 3.12% of the O sites, as a (111) film at 0% biaxial strain", "the barrier to uniform reversal with the layers changing roles, in meV per formula unit": {"r²SCAN+rVV10": 5.9, "r²SCAN": 3.8, "PBEsol": 5.5, "LDA": 9.7, "HSE06": 3.6, "methods_agree_on_the_sign": "yes"}, "the barrier to uniform reversal across the cation planes, in meV per formula unit": {"r²SCAN+rVV10": -16.7, "r²SCAN": -15.4, "PBEsol": -15.0, "LDA": -16.2, "HSE06": -16.9, "methods_agree_on_the_sign": "yes"}, "the barrier on the lowest free path found, in meV per formula unit": {"r²SCAN+rVV10": -1.4, "r²SCAN": -11.6, "PBEsol": -9.8, "LDA": -0.8, "HSE06": -20.8, "methods_agree_on_the_sign": "too close to tell"}, "the polarisation that reverses across the cation planes, in μC/cm²": {"r²SCAN+rVV10": -1.0, "r²SCAN": -0.5, "PBEsol": -0.3, "LDA": 0.0, "methods_agree_on_the_sign": "too close to tell"}}, "r²SCAN+rVV10_structure_at_the_top_with_the_layers_changing_roles": {"cell_A": [[10.433, 0.193, 0.137], [0.13, 10.082, 0.137], [0.13, 0.193, 10.139]], "fractional_positions": {"Ca": "0.0063 0.9928 0.0255; 0.2401 0.5004 0.2758", "Hf": "0.0128 0.0011 0.5296; 0.9895 0.2657 0.7828; 0.0155 0.4862 0.5240; 0.9841 0.7604 0.2827; 0.2646 0.2624 0.5282; 0.2646 0.7619 0.5288; 0.4901 0.2459 0.2804; 0.4875 0.2678 0.7826; 0.5150 0.5115 0.0178; 0.5070 0.4904 0.5247; 0.4823 0.7617 0.2836; 0.7417 0.0185 0.7686; 0.7626 0.2607 0.0334; 0.7643 0.2686 0.5347; 0.7582 0.7536 0.0396", "Zr": "0.9816 0.2589 0.2793; 0.0160 0.4938 0.0381; 0.0095 0.7359 0.7511; 0.2337 0.9920 0.2829; 0.2375 0.9934 0.7771; 0.2417 0.2287 0.0108; 0.2401 0.4981 0.7880; 0.2628 0.7600 0.0357; 0.5144 0.0022 0.0269; 0.5079 0.9993 0.5328; 0.4878 0.7517 0.7657; 0.7427 0.0023 0.2796; 0.7346 0.5032 0.2857; 0.7509 0.5156 0.7809; 0.7606 0.7667 0.5350", "O": "0.1708 0.0862 0.1159; 0.0683 0.0958 0.3577; 0.1760 0.1006 0.6024; 0.1003 0.1196 0.8630; 0.1153 0.3491 0.1507; 0.1269 0.3506 0.4124; 0.1172 0.3662 0.6579; 0.1363 0.3626 0.9005; 0.1740 0.5930 0.0881; 0.0694 0.6068 0.3737; 0.1562 0.6200 0.6309; 0.0746 0.5910 0.8644; 0.1214 0.8424 0.1636; 0.1335 0.8622 0.4095; 0.1168 0.8734 0.6509; 0.1386 0.8528 0.8937; 0.4112 0.1727 0.1156; 0.3236 0.1518 0.3659; 0.4256 0.1583 0.6213; 0.3432 0.1391 0.8633; 0.3949 0.3834 0.3991; 0.3603 0.3950 0.6547; 0.3868 0.3871 0.9219; 0.4156 0.6402 0.1316; 0.3300 0.6625 0.3768; 0.4134 0.6446 0.6215; 0.3413 0.6424 0.8731; 0.3654 0.8957 0.1523; 0.3875 0.8977 0.4058; 0.3640 0.8893 0.6509; 0.4038 0.8849 0.9014; 0.6560 0.1183 0.1288; 0.5774 0.0990 0.3702; 0.6686 0.1118 0.6110; 0.5891 0.1233 0.8715; 0.5839 0.3768 0.1549; 0.6390 0.3619 0.4056; 0.6127 0.3699 0.6554; 0.6441 0.3825 0.9018; 0.6676 0.6029 0.1185; 0.5729 0.6032 0.3694; 0.6582 0.6159 0.6246; 0.5996 0.6326 0.8810; 0.6065 0.8637 0.1503; 0.6363 0.8631 0.4033; 0.6155 0.8753 0.6606; 0.6794 0.8966 0.9148; 0.9051 0.1558 0.1289; 0.8207 0.1554 0.3755; 0.9208 0.1538 0.6244; 0.8407 0.1449 0.8761; 0.8508 0.3940 0.1540; 0.8840 0.3979 0.4058; 0.8629 0.3938 0.6561; 0.8899 0.3957 0.9053; 0.9203 0.6493 0.1246; 0.8148 0.6610 0.3675; 0.9087 0.6408 0.6151; 0.8401 0.6786 0.8672; 0.8527 0.8853 0.1504; 0.8871 0.8960 0.4099; 0.8706 0.8921 0.6710"}}, "notes_on_the_results": {"doubts": ["On the free path HSE06 has only a point at the r²SCAN+rVV10 top, and is much lower there. Its own top may lie elsewhere on that path and be higher."]}, "run_times": ["tighter r²SCAN+rVV10 relaxations of the phases in our DFT code, 5 runs (94 atoms): 51 to 196 s each on 8 vCPUs (AMD EPYC 9755, Intel Xeon).", "one route's r²SCAN+rVV10 relaxations and elastic bands in our DFT code, with starts and steps from PET-MAD, 3 runs (94 atoms): 857 to 1,448 s each on 8 vCPUs (AMD EPYC 9755).", "a search for paths with PET-MAD, and its r²SCAN+rVV10 saddles in our DFT code, 2 runs (94 atoms): 940 to 1,672 s each on 16 vCPUs (AMD EPYC 9755).", "r²SCAN+rVV10 single points in our DFT code, with a search for lower electronic states and Bader charges (94 atoms): 1,898 s on 8 vCPUs (AMD EPYC 9755).", "the phases, bands and saddle relaxed again in r²SCAN, in our DFT code, with steps from PET-MAD (94 atoms): 1,312 s on 8 vCPUs (AMD EPYC 9755).", "tighter r²SCAN relaxations of the phases in our DFT code (94 atoms): 213 s on 8 vCPUs (AMD EPYC 9755).", "r²SCAN single points in our DFT code, with a search for lower electronic states (94 atoms): 970 s on 8 vCPUs (AMD EPYC 9755).", "the phases, bands and saddle relaxed again in PBEsol, in our DFT code, with steps from PET-MAD (94 atoms): 1,038 s on 8 vCPUs (AMD EPYC 9755).", "tighter PBEsol relaxations of the phases in our DFT code (94 atoms): 200 s on 8 vCPUs (AMD EPYC 9755).", "PBEsol single points in our DFT code, with a search for lower electronic states (94 atoms): 174 s on 8 vCPUs (AMD EPYC 9755).", "the phases, bands and saddle relaxed again in LDA, in our DFT code, with steps from PET-MAD (94 atoms): 1,135 s on 8 vCPUs (AMD EPYC 9755).", "tighter LDA relaxations of the phases in our DFT code (94 atoms): 228 s on 8 vCPUs (AMD EPYC 9755).", "LDA single points in our DFT code, with a search for lower electronic states (94 atoms): 167 s on 8 vCPUs (AMD EPYC 9755).", "HSE06 single points in our DFT code, with a search for lower electronic states, 2 runs (94 atoms): 13 to 64 s each on one H100.", "r²SCAN+rVV10 single points in our DFT code, with a search for lower electronic states and Berry phases (94 atoms): 2,105 s on 8 vCPUs (AMD EPYC 9755).", "r²SCAN single points in our DFT code, with a search for lower electronic states and Berry phases (94 atoms): 1,788 s on 8 vCPUs (AMD EPYC 9755).", "PBEsol single points in our DFT code, with a search for lower electronic states and Berry phases (94 atoms): 418 s on 8 vCPUs (AMD EPYC 9755).", "LDA single points in our DFT code, with a search for lower electronic states and Berry phases (94 atoms): 322 s on 8 vCPUs (AMD EPYC 9755)."]}